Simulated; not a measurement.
{"formula": "Ca3CoRhO6", "space_group": "R-3c", "property": "surface energy and work function", "of": {"face": "(1 0 -1 1)", "terminations": ["Ca, with O at 0.16 Å beneath it as cut", "O, with CaCo at 0.30 Å beneath it as cut"]}, "method": {"name": "r²SCAN on a slab", "program": "dft", "known_error": "In our r²SCAN tests on four faces of Fe and Ni, work functions were 0.25 to 1.0 eV too low, and Fe's mean surface energy matched measurement; other magnets' are untested."}, "notes": ["The slab was started in the crystal's magnetic order, and no other was tried at the face.", "The surface stress is rough: in our test on one face of a metal, it went from 0.8 to 1.9 N/m with the mesh and the thickness.", "The moments are sizes, for each element's outermost atoms, however deep those lie. Each is within a sphere whose radius is about 0.4 of its atom's shortest bond, so a change in that bond at the face changes the value by that alone.", "The cut breaks 24.5 Ca–O (2.30 to 2.63 Å), 4.9 Co–O (2.04 to 2.16 Å) and 2.4 Rh–O (1.99 Å) bonds per nm², for the two new faces together.", "The slab's two sides differ, so its energy and stress are their means, and any pair of numbers is in the order of the terminations.", "The slab's atoms weren't shaken in DFT, so any distortion that orders the orbitals at the face may have been missed. In our tests with a U on six faces whose ions have a choice of orbitals, shaking lowered two surface energies, by 12 and 23%.", "The slab is bare and stoichiometric. A learned potential (PET-OMat) chose its cut and starting positions, from which r²SCAN relaxed it, with its middle held. A reconstruction may have been missed, and no other thickness was tried.", "The remaining notes are on the crystal's structure and ground state.", "r²SCAN can choose the wrong magnetic order, or give one to a crystal that really has none."], "caution": "Some of these results are doubtful; see the notes after them.", "values": {"mean_surface_energy_J_per_m2": 1.19, "work_function_eV": null, "mean_tensile_surface_stress_averaged_over_directions_N_per_m": -0.2, "outer_atoms_move_out_from_slab_middle_A": [{"Ca": -0.27}, {"O": 0.01}], "moment_within_spheres_of_topmost_atoms_μB": [{"Rh": 0.45, "Co": 2.72}, {"Rh": 0.18, "Co": 2.54}], "their_moment_within_spheres_in_the_crystal_μB": [{"Rh": 0.36, "Co": 2.72}, {"Rh": 0.36, "Co": 2.72}]}, "structure": {"cell": {"a": 9.174, "c": 10.652}, "sites": [["Ca", "18e", 0.367, 0, 0.25], ["Co", "6a", 0, 0, 0.25], ["Rh", "6b", 0, 0, 0], ["O", "36f", 0.0244, 0.1815, 0.3837]], "relaxed_in": "r²SCAN", "starting_structure": "a calculated one from the Materials Project", "slab": {"atoms": 44, "thickness_A": 12.7, "surface_cell": {"a": 6.39, "b": 6.39, "gamma": 92.1}}}, "ground_state": {"method": "r²SCAN", "program": "dft", "energy_above_hull_meV_per_atom": 53, "magnetic_order": "ferromagnetic", "kind_of_order_is_decided_in_this_method": false}, "notes_on_the_results": {"notes": ["The crystal has next to no gap, but the slab has one of 0.29 eV, and its Fermi level is taken at the middle of that. So its levels are unreliable, and aren't given as values.", "Relaxing moves O atoms by up to 2.0 Å, so the values are of a face that has rearranged, and may no longer end as it was cut.", "In r²SCAN+U (U = 2.3 eV on Co) the crystal has a gap of 0.34 eV. Here it's relaxed and cut without the U, which our slabs keep only for closed shells, or for magnets with a clear gap. The slab's d or f electrons may still have settled in other orbitals than the crystal's, which isn't checked directly.", "The remaining notes are on the crystal's structure and ground state.", "The magnetic order is undecided, since the lowest states are too close to rank with confidence.", "A distortion to a lower symmetry strains the crystal by up to 0.5% and shifts atoms by up to 0.06 Å, which is averaged out in the structure that is given.", "Without a U, the gap in r²SCAN of a compound with moments on an open d shell can be several times too narrow.", "The ground state leaves out spin–orbit coupling, which is strong on Rh, and can change or remove the moments, and with them the order and any gap."]}, "run_times": {"this_property": ["The learned potential PET-OMat, first guess at the structure, which DFT may not use (22 atoms): 10 s on 4 vCPUs (AMD EPYC).", "The learned potential PET-OMat, screening and relaxations of candidate slabs, 4 runs: from 94 s (at most 96 atoms, 1 face) to 5.9 min (at most 96 atoms, 9 faces) on 16 vCPUs (AMD EPYC), summing to 15 min.", "r²SCAN relaxation in a fixed cell, 3 runs (spin-polarised, cell with vacuum): from 5.2 min (66 atoms, 30 k-points, 8 steps) to 8.3 min (44 atoms, 36 k-points, 10 steps) on 16 vCPUs (AMD EPYC), summing to 22 min.", "r²SCAN single point, 6 runs (spin-polarised): from 87 s (22 atoms, 891 k-points) to 8.2 min (44 atoms, 81 k-points, cell with vacuum) on 16 vCPUs (AMD EPYC), summing to 29 min.", "r²SCAN single point with band energies, 2 runs (spin-polarised, cell with vacuum): 9.0 min (44 atoms, 81 k-points, bands at 20 k-points) and 12 min (66 atoms, 54 k-points, bands at 17 k-points) on 16 vCPUs (AMD EPYC).", "Together these used 23 vCPU-hours.", "These runs were for 3 cuts of its faces together."]}}